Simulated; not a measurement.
{"formula": "PdIn", "space_group": "Pm-3m", "property": "pair of antisites", "of": {"defect": "In and Pd on each other's sites", "charge": 0}, "method": {"name": "r²SCAN supercell, relaxed in a fixed cell", "program": "dft", "known_error": "It wasn't checked against measurement; in seven tests a larger cell changed it by up to 0.34 eV, and may change it by more where the two atoms aren't neighbours or leave their sites."}, "notes": ["Two nearby atoms of unlike elements, from among In and Pd, were exchanged in a supercell of 54 atoms that repeats every 9.8 Å, and all atoms were relaxed in the fixed cell.", "The remaining notes are on the crystal's structure and ground state.", "A real form can lie above another if it is made at high pressure or temperature. DFT can also misrank two forms, as r²SCAN puts rutile above anatase, and hcp Co above bcc."], "caution": "The crystal's structure or ground state is in some doubt; see the notes after the results.", "values": {"energy_to_exchange_two_nearby_atoms_eV": 1.36}, "structure": {"cell": {"a": 3.267}, "sites": [["Pd", "1a", 0, 0, 0], ["In", "1b", 0.5, 0.5, 0.5]], "relaxed_in": "r²SCAN", "starting_structure": "a calculated one from the Materials Project"}, "ground_state": {"method": "r²SCAN", "program": "dft", "energy_above_hull_meV_per_atom": 6, "magnetic_order": "none"}, "notes_on_the_results": {"notes": ["The pair is In–Pd (2.83 Å), whose exchange takes 1.36 eV.", "The mean distance to the atoms that were nearest to each site goes from 2.83 to 2.90 Å with Pd on In's site (1 In and 7 Pd, which end at 2.60 to 3.04 Å) and from 2.83 to 3.03 Å with In on Pd's site (1 Pd and 7 In, which end at 2.60 to 3.42 Å). The distances that shorten by 0.4 Å or more, to under 3.6 Å, are 6 In–Pd from 3.27 to 2.78 Å. Besides, 1 In and 1 Pd move by 0.6 to 0.8 Å.", "A learned potential (PET-OMat) gave DFT its first guess, and found no other low minimum by pushing the atoms around this pair, leaving aside any in which it goes back.", "The remaining notes are on the crystal's structure and ground state.", "Another structure of this formula, one built by analogy with a form of PdAl, in space group P2_13, lies 6 meV per atom below the crystal."]}, "run_times": {"this_property": ["The learned potential PET-OMat, relaxations of a supercell with an antisite pair (54 atoms, 1 defect position): 23 s on 16 vCPUs (Intel Xeon).", "r²SCAN relaxation in a fixed cell, 2 runs (54 atoms, 3×3×3 k-mesh): 60 s (6 steps) and 63 s (5 steps) on 16 vCPUs (AMD EPYC).", "r²SCAN single point, 3 runs (54 atoms): from 57 s (3×3×3 k-mesh, spin-polarised) to 2.2 min (256 k-points) on 16 vCPUs (AMD EPYC), summing to 4.1 min.", "r²SCAN single point, 2 runs (2 atoms): 4 s (9×9×9 k-mesh) and 6 s (6,912 k-points) on 4 vCPUs (AMD EPYC).", "Together these used 1.8 vCPU-hours.", "Its runs, timed or not, include those on the perfect crystal."]}}